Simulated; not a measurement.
{"formula": "CrRhTe4", "space_group": "P2/m", "property": "relaxed structure and formation energy", "method": {"name": "r²SCAN+rVV10", "program": "dft", "known_error": "On layered crystals in our tests, it missed measured formation enthalpies by 0.08 eV per atom and volumes by 1.9% on average. Its competing phases and elements may have used any of our builds. Put on one zero, their energies agreed within 0.13 meV per atom in nine of ten, but about one magnetic run in fifty ended in another state."}, "notes": ["A learned potential took the relaxation's first steps, and DFT finished it. No distortion of lower symmetry was looked for, except any that an order of spins or orbitals brings, so the crystal may be unstable against one.", "The values with spin–orbit coupling rest on a further run, with no atom moved and the spins started along c. All the others leave it out.", "The hull is built from a list of measured and predicted phases of these elements, in the same method. Most of those were relaxed by a learned potential and then loosely by DFT, which in a few left the potential's cell as it was.", "In our tests the cohesive energies of 22 transition metals missed by 0.4 eV per atom on average, and a compound carries its elements' errors in proportion.", "The states at the Fermi level are averaged over about 0.1 eV.", "A label such as Te1 counts that element's sites, in the structure's order.", "Our list of phases has no other structure of this formula, so none was compared.", "r²SCAN+rVV10 can give a metal moments that are too large, or that the real one lacks, and can choose the wrong order."], "structure": {"cell": {"a": 5.744, "b": 3.911, "c": 6.68, "beta": 90.39}, "sites": [["Cr", "1a", 0, 0, 0], ["Rh", "1f", 0, 0.5, 0.5], ["Te", "2m", 0.2512, 0, 0.6597], ["Te", "2n", 0.259, 0.5, 0.1706]], "relaxed_in": "r²SCAN+rVV10", "before_relaxation": {"source": "a calculated one from the Alexandria database", "space_group": "P2/m", "cell": {"a": 5.871, "b": 3.921, "c": 6.652, "beta": 90.64}, "sites": [["Cr", "1a", 0, 0, 0], ["Rh", "1f", 0, 0.5, 0.5], ["Te", "2m", 0.2501, 0, 0.663], ["Te", "2n", 0.2566, 0.5, 0.1671]]}}, "values": {"formation_energy_eV_per_atom": -0.38, "energy_above_hull_meV_per_atom": 58, "cohesive_energy_eV_per_atom": 3.64, "band_gap_eV": 0.0, "states_at_fermi_level_per_eV_per_atom": 0.49, "unenhanced_sommerfeld_coefficient_mJ_per_K2_per_mol_of_atoms": 1.16, "density_g_per_cm3": 7.36, "volume_Å3_per_atom": 25.01, "magnetic_order": "antiferromagnetic", "kind_of_order_is_decided_in_this_method": true, "net_moment_μB_per_formula_unit": 0.0, "formation_energy_with_spin_orbit_eV_per_atom": -0.382, "band_gap_with_spin_orbit_eV": 0.0, "states_at_fermi_level_with_spin_orbit_per_eV_per_atom": 0.5, "dimensions_of_bonding": 2, "is_polar": false, "nearest_neighbours_Å": {"Rh–Te": 2.65, "Cr–Te": 2.7}, "neighbours": {"Cr": "6 Te at 2.70 Å [CrTe₆ octahedron, angles 87 to 93°]", "Rh": "6 Te (4 at 2.65 and 2 at 2.66 Å) [RhTe₆ octahedron, angles 85 to 95°]", "Te1": "2 Rh at 2.65 Å and 1 Cr at 2.70 Å", "Te2": "1 Rh at 2.66 Å and 2 Cr at 2.70 Å"}, "shortest_distances_of_other_pairs_Å": {"Cr–Rh": 3.87, "Cr–Cr": 3.91, "Rh–Rh": 3.91}, "lowest_mixture_of_other_formulas": [{"formula": "Cr5Te8", "space_group": "C2/m", "share_of_atoms": 0.433, "formation_energy_eV_per_atom": -0.442, "structure_is_from": "the Materials Project"}, {"formula": "Rh3Te8", "space_group": "R-3", "share_of_atoms": 0.367, "formation_energy_eV_per_atom": -0.411, "structure_is_from": "the Materials Project"}, {"formula": "RhTe2", "space_group": "C2/m", "share_of_atoms": 0.2, "formation_energy_eV_per_atom": -0.479, "structure_is_by_analogy": true}], "energy_above_that_mixture_meV_per_atom": 58}, "notes_on_the_results": {"notes": ["Through its 6 Te, Cr shares edges with 2 Cr and 4 Rh. Through its 6 Te, Rh shares edges with 4 Cr and 2 Rh.", "The strongest bonds, judged by their lengths, form layers, and the shortest contact between those is Te–Te at 3.58 Å.", "The formation energy is relative to antiferromagnetic bcc Cr, fcc Rh and trigonal Te.", "The RhTe₂ in the mixture lies 24 meV per atom below a measured form, which is in space group Pa-3 (COD 4124648)."]}, "run_times": {"relaxation_and_ground_state": ["The learned potential PET-OMat, first guess at the structure, which DFT may not use (6 atoms): 9 s on 4 vCPUs (Intel Xeon).", "r²SCAN+rVV10 single point, 2 runs (6 atoms): 12 s (60 k-points, spin-polarised) and 12 s (280 k-points, light settings) on 4 vCPUs (AMD EPYC).", "r²SCAN+rVV10 single point, 12 runs (spin-polarised, light settings): from 7 s (6 atoms, 280 k-points) to 16 s (12 atoms, 144 k-points) on 16 vCPUs (AMD EPYC), summing to 2.2 min.", "r²SCAN+rVV10 relaxation, 5 runs (spin-polarised): from 22 s (6 atoms, 280 k-points, 7 steps) to 37 s (12 atoms, 324 k-points, 4 steps) on 16 vCPUs (AMD EPYC), summing to 2.6 min.", "r²SCAN+rVV10 single point with band energies (12 atoms, 324 k-points, bands at 211 k-points, spin-polarised): 45 s on 16 vCPUs (AMD EPYC).", "r²SCAN+rVV10 single point with density of states (12 atoms, 72 k-points, 576-point k-mesh for the density of states, spin-polarised): 28 s on 16 vCPUs (AMD EPYC).", "r²SCAN+rVV10+SOC single point with density of states (12 atoms, 72 k-points, 576-point k-mesh for the density of states): 93 s on 16 vCPUs (AMD EPYC).", "Together these used 2.0 vCPU-hours."]}}